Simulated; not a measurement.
{"formula": "YAg2O4", "space_group": "C2/c", "property": "orbital make-up of the electronic states", "method": {"name": "r²SCAN, with Löwdin's projections of the states", "program": "our DFT code", "known_error": "In our tests on 61 crystals, our DFT code and VASP agreed within 0.05 eV on a centre and 1 point on a share nine times in ten, but another choice of orbitals often changes a share by 10 to 60% of itself, and typically moves a centre by 0.1 eV, or by 0.3 for an early metal's d and 0.7 for a metal's p."}, "notes": ["Our DFT code projects the states on free atoms' orbitals, made orthogonal by Löwdin's method, and our own script averages over energy, so counts and shares are approximate.", "A shell's centre is the mean energy of the middle 80% of its filled states, over all its element's atoms, and its marks are the means around their 10% and 90% points. Its count includes its share of the bonds, so a formally empty shell has one too.", "What a shell has below the lowest energy that is counted, as in the 2s bands of N, O and F, is left out, so its count can be short.", "Energies are from the valence-band top, and states are counted down to −12 eV. A shell may have gaps between its marks, so its centre is a mean and needn't be a level. Weight in a distant band can pull a mark far out, and the centre too.", "The shares of the highest filled and the lowest empty state are means over any states that are degenerate with them. Those within 0.3 eV can differ, since a flatter band nearby can outweigh that state.", "The rest of the states lies in shells that aren't named, such as most elements' outer s, or in no orbital, as between the atoms. Most metals' empty p shells aren't projected on, so their neighbours' counts and shares take in part of that weight.", "The d shell of Y is wide enough to take in part of the neighbours' states, so its weight in the filled states can be too high.", "The remaining notes are on the crystal's structure and ground state.", "r²SCAN can choose the wrong magnetic order, or give one to a crystal that really has none."], "caution": "The crystal's structure or ground state is in some doubt; see the notes after the results.", "values": {"filled_shells": {"Ag 4d": {"electrons_per_atom": 9.2, "centre_eV": -4.51, "lower_mark_eV": -6.5, "upper_mark_eV": -2.0}, "Y 4d": {"electrons_per_atom": 1.1, "centre_eV": -3.7, "lower_mark_eV": -6.3, "upper_mark_eV": -1.8}, "O 2p": {"electrons_per_atom": 4.9, "centre_eV": -3.23, "lower_mark_eV": -6.2, "upper_mark_eV": -1.5}}, "shares_within_0.3_eV_of_the_valence_band_top_percent": {"O 2p": 58, "Ag 4d": 35, "Y 4d": 3, "the rest": 4}, "shares_within_0.3_eV_of_the_conduction_band_bottom_percent": {"O 2p": 54, "Ag 4d": 37, "Y 4d": 4, "the rest": 6}, "shares_of_the_highest_filled_state_percent": {"O 2p": 61, "Ag 4d": 33, "Y 4d": 3, "the rest": 3}, "shares_of_the_lowest_empty_state_percent": {"O 2p": 50, "Ag 4d": 38, "Y 4d": 4, "the rest": 7}}, "structure": {"cell": {"a": 8.176, "b": 10.045, "c": 5.866, "beta": 133.07}, "sites": [["Ag", "4a", 0, 0, 0], ["Ag", "4c", 0.25, 0.25, 0], ["Y", "4e", 0, 0.3751, 0.25], ["O", "8f", 0.1686, 0.1838, 0.2335], ["O", "8f", 0.1842, 0.4288, 0.0798]], "relaxed_in": "r²SCAN", "starting_structure": "a calculated one from the Open Quantum Materials Database"}, "ground_state": {"method": "r²SCAN", "program": "our DFT code", "energy_above_hull_meV_per_atom": 0, "magnetic_order": "antiferromagnetic"}, "notes_on_the_results": {"notes": ["The remaining notes are on the crystal's structure and ground state.", "Without a U, the gap in r²SCAN of a compound with moments on an open d shell can be several times too narrow."]}, "run_times": {"this_property": ["Our DFT code, r²SCAN single point with density of states (28 atoms, 75 k-points, 600-point k-mesh for the density of states, spin-polarised): 3.7 min on 16 vCPUs (AMD EPYC)."]}}